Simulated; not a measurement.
{"conductor": "Rh (fcc)", "grain_boundary": "asymmetric 52.2° boundary (3 -4 0)/(2 -11 10) (Σ75)", "guest": "C", "series": ["C at the asymmetric 52.2° boundary (3 -4 0)/(2 -11 10) (Σ75) of Rh (fcc)", "5.54 guests per nm² at the asymmetric 52.2° boundary (3 -4 0)/(2 -11 10) (Σ75) of Rh (fcc)"], "method_of_the_energies": "Plane-wave PAW DFT in our DFT code, at 0 K, without vibrations or spin–orbit coupling. The periodic cell has 246 atoms, and two boundaries about 15 Å apart, which an inversion makes alike. r²SCAN relaxed its atoms (to 0.015 eV/Å, on a coarser mesh, and without the program's test for saddles) and its third vector. The energies are single points on a mesh of 20 k-points in the whole zone, in a single layer along the normal, with a Gaussian smearing of 0.15 eV extrapolated to none, and with the search for lower electronic states on. Those in PBEsol and RPBE are on r²SCAN's structures, scaled evenly to each method's own bulk volume. The plane waves fade out smoothly around 540 eV in r²SCAN, 510 eV in PBEsol and 510 eV in RPBE. The segregation energy is the mean cost of moving a guest to the boundary from the perfect crystal, so a negative one favours the boundary. In the perfect crystal the guest has the lowest of 3 forms that r²SCAN relaxed, in holes that a learned potential proposed or in an atom's place. That cell is fixed, and has 144 sites and 72 k-points. Any of the host's atoms that are gained or lost count at the bulk's energy. The clean boundary has the same cutoffs and k-points.", "method_of_the_resistance": "Landauer transmission at zero bias between two semi-infinite perfect crystals, from plane-wave PAW DFT in our DFT code, in r²SCAN, PBEsol and LAK (the meta-GGA of Lebeda, Aschebrock and Kümmel), all on one structure. The junction's potential comes from a slab of 358 atoms, with about 15 Å or more of each crystal, k-points that span 38 Å or more, a Gaussian smearing of 0.1 eV and no search for lower electronic states. Each crystal's potential comes from a bulk run of its own. The plane waves fade out smoothly around 540 eV in r²SCAN, 510 eV in PBEsol and 570 eV in LAK. The conductance per area, G, is averaged over the electrons' energies at 300 K, with the atoms at rest, and is summed over 52 inequivalent k-points in r²SCAN, on a fixed mesh of 10×10. With G₁ and G₂ the perfect crystals' ballistic conductances, the specific resistance is 1/G − (1/G₁ + 1/G₂)/2, a formula that takes the arriving electrons' directions to be randomised. 1 fΩ m² is 10⁻¹⁵ Ω m². The junction is one boundary of the periodic cell, cut midway to the next on each side, and not relaxed again. The program's second, refined self-consistent run was left out.", "structure_found_by": "The clean boundary is the lowest that r²SCAN relaxed after a search on learned potentials. Each of its repeats was given 6 guests. 2 independent searches, and one more from their best, made 5,227 trials on the learned NEP89 and PET-MAD-XS, many with annealing, that varied the guests' places and the host's atoms. The learned PET-MAD ranked the best, and another learned potential annealed the lowest again. r²SCAN relaxed 12 candidates, and this is the lowest that ended soundly, as the relaxation's mesh ranked them. No larger repeat was tried, and the search kept the boundary to a layer about 10 Å thick. The host could rebuild, so the added resistance includes any change of the host's own form, and the segregation energy any gain that the clean boundary's search had missed.", "tests": "For three lone O and C atoms at such boundaries in Ru and Cu, finer meshes at the boundary changed the segregation energy by at most 0.025 eV (2.5%). A finer sum over k-points, with 15 Å of each crystal in place of 11, changed the added resistance by at most 3% of itself. Thicker grains weren't tested with a guest. Without one, grains about 1.7 times as thick changed the resistance by 7% in MoSi2, by 4% in Cu and by under 2% in seven other conductors. On 15 ordered grain boundaries in 11 conductors, 25 Å of each crystal in the slab changed the resistance by at most 0.5%. As a second code, SIESTA with TBtrans repeated 21 of our smaller general boundaries and faults in PBEsol, on the same structures and by the same formula. Of those, 9 had guests, and all were drawn at random. Our DFT code's whole resistance differed from SIESTA's by a median 0.9%, and by at most 19%.", "lab_check": "We found no usable measurement of what a known amount of an impurity adds to a boundary's resistance. On elemental metals' clean boundaries this method missed its lab check, as in earlier studies, since real polycrystals resisted up to several times as much. These energies haven't been compared with measurements.", "geometry": {"chosen": "At random, from the boundaries with unlike planes on the two sides that fit a small periodic cell, are turned by over 15° and lie over 10° from a symmetric one, leaving out those near Σ3 to Σ11. It stands for a general boundary, but isn't a draw from a real film's.", "lower grain": {"plane": "(3 -4 0)", "along_x": "[4 3 1]"}, "upper grain": {"plane": "(2 -11 10)", "along_x": "[5 0 -1]"}, "disorientation_deg": 52.2, "that_smallest_equivalent_rotation's_axis_from_the_boundary's_normal_deg": 90, "sigma": 75, "largest_strain_of_either_grain_in_the_plane_percent": 0.0, "r²SCAN_lattice_constants_A": [3.801, 3.801, 3.801]}, "doubts": ["Some of these results are doubtful; see the notes after them."], "guests_per_nm2": 5.54, "segregation_energy_eV": {"r²SCAN": -0.7, "PBEsol": -0.68, "RPBE": -0.56}, "resistance": {"r²SCAN": {"specific_resistance_fOhm_m2": 0.513, "conductance_per_fOhm_m2": 1.061, "perfect_crystal's_ballistic_conductance_per_fOhm_m2": {"lower grain": 2.34, "upper grain": 2.32}, "percent_of_channels_reflected": {"lower grain": 54.6, "upper grain": 54.2}, "percent_that_must_reflect_for_want_of_a_channel_at_the_same_wavevector_of_this_cell": {"lower grain": 3.0, "upper grain": 2.0}, "change_in_the_resistance_on_every_other_k_point_percent": 0.5}, "PBEsol": {"specific_resistance_fOhm_m2": 0.519, "conductance_per_fOhm_m2": 1.051, "perfect_crystal's_ballistic_conductance_per_fOhm_m2": {"lower grain": 2.33, "upper grain": 2.3}, "percent_of_channels_reflected": {"lower grain": 54.8, "upper grain": 54.3}, "percent_that_must_reflect_for_want_of_a_channel_at_the_same_wavevector_of_this_cell": {"lower grain": 3.0, "upper grain": 2.0}, "change_in_the_resistance_on_every_other_k_point_percent": 0.2}, "LAK": {"specific_resistance_fOhm_m2": 0.506, "conductance_per_fOhm_m2": 1.072, "perfect_crystal's_ballistic_conductance_per_fOhm_m2": {"lower grain": 2.35, "upper grain": 2.33}, "percent_of_channels_reflected": {"lower grain": 54.4, "upper grain": 54.0}, "percent_that_must_reflect_for_want_of_a_channel_at_the_same_wavevector_of_this_cell": {"lower grain": 3.0, "upper grain": 2.0}, "change_in_the_resistance_on_every_other_k_point_percent": 0.4}}, "its_range_across_methods_as_percent_of_their_mean": 2.7, "resistivity_that_one_such_boundary_across_a_line_every_10_nm_would_add_uOhm_cm": {"r²SCAN": 5.13, "PBEsol": 5.19, "LAK": 5.06}, "the_clean_boundary": {"r²SCAN_energy_J_m2": 1.53, "specific_resistance_fOhm_m2": {"r²SCAN": 0.414, "PBEsol": 0.423, "LAK": 0.403}}, "added_resistance": {"fOhm_m2": {"r²SCAN": 0.099, "PBEsol": 0.096, "LAK": 0.103}, "as_percent_of_the_clean": {"r²SCAN": 23.9, "PBEsol": 22.7, "LAK": 25.6}, "agreement": "Every method has the resistance rise.", "fOhm_m2_on_every_other_k_point": {"r²SCAN": 0.1, "PBEsol": 0.095, "LAK": 0.105}}, "the_boundary": {"about": "In r²SCAN, against the perfect crystal with as many atoms. An atom is disturbed if its dozen or so nearest neighbours lie, as a root mean square, over 0.27 Å from their places on either side. Those counts, the distances and the holes are of the host's atoms alone. A guest's neighbours reach to 1.25 times its shortest bond to another element, allowing for the atoms' sizes.", "guests": [{"height_over_the_boundary's_plane_A": -0.6, "neighbours_A": [["Rh", 1.98], ["Rh", 2.0], ["Rh", 2.02], ["Rh", 2.04], ["Rh", 2.09]], "Voronoi_volume_A3": 9.5, "Bader_charge_e": -0.53}, {"height_over_the_boundary's_plane_A": 1.2, "neighbours_A": [["Rh", 1.95], ["Rh", 1.99], ["Rh", 2.02], ["Rh", 2.02], ["Rh", 2.02]], "Voronoi_volume_A3": 9.7, "Bader_charge_e": -0.53}, {"height_over_the_boundary's_plane_A": -2.0, "neighbours_A": [["Rh", 1.98], ["Rh", 1.98], ["Rh", 1.99], ["Rh", 2.01], ["Rh", 2.03]], "Voronoi_volume_A3": 10.1, "Bader_charge_e": -0.53}, {"height_over_the_boundary's_plane_A": 0.3, "neighbours_A": [["Rh", 1.96], ["Rh", 1.96], ["Rh", 2.01], ["Rh", 2.01], ["Rh", 2.07]], "Voronoi_volume_A3": 10.0, "Bader_charge_e": -0.54}, {"height_over_the_boundary's_plane_A": -0.5, "neighbours_A": [["Rh", 1.94], ["Rh", 1.95], ["Rh", 1.96], ["Rh", 2.03], ["Rh", 2.08]], "Voronoi_volume_A3": 9.8, "Bader_charge_e": -0.52}, {"height_over_the_boundary's_plane_A": 0.2, "neighbours_A": [["Rh", 1.97], ["Rh", 2.0], ["Rh", 2.01], ["Rh", 2.02], ["Rh", 2.29]], "Voronoi_volume_A3": 10.1, "Bader_charge_e": -0.56}], "the_guest_in_the_bulk": {"sort": "an added atom", "neighbours_A": [["Rh", 2.0], ["Rh", 2.0], ["Rh", 2.0], ["Rh", 2.0], ["Rh", 2.0], ["Rh", 2.0]], "Voronoi_volume_A3": 8.0, "Bader_charge_e": -0.59}, "with_the_guests": {"repeat's_area_A2": 108.3, "excess_volume_A3_per_A2": 0.63, "disturbed_atoms_per_nm2": 36.0, "thickness_of_their_layer_A": 6.7, "change_in_pairs_within_3.24_A_per_nm2": {"Rh–Rh": -23.1}, "shortest_distances_A": {"Rh–Rh": {"here": 2.45, "in_the_bulk": 2.69}}, "roomiest_hole's_distance_to_its_atoms_A": {"here": 2.24, "in_the_bulk": 1.9}}, "clean": {"repeat's_area_A2": 108.3, "excess_volume_A3_per_A2": 0.29, "disturbed_atoms_per_nm2": 36.0, "thickness_of_their_layer_A": 7.5, "change_in_pairs_within_3.24_A_per_nm2": {"Rh–Rh": -22.2}, "shortest_distances_A": {"Rh–Rh": {"here": 2.46, "in_the_bulk": 2.69}}, "roomiest_hole's_distance_to_its_atoms_A": {"here": 2.19, "in_the_bulk": 1.9}}}, "structure": {"repeat_in_the_plane_A": [[9.6897, 0.0, 0.0], [2.2361, 11.1804, 0.0]], "lower_crystal": {"fills_the_heights_below_A": 0.0, "vectors_A": [[0.7454, 3.7268, 0.0], [-8.9443, 3.7268, 0.0], [-2.6088, 0.5218, 0.3801]], "atoms_A": [["Rh", -2.795, 3.466, -0.19]]}, "atoms_between_A": [["Rh", 5.027, 7.718, 0.198], ["Rh", 3.543, 0.263, 0.2], ["Rh", 4.288, 3.981, 0.202], ["Rh", 2.42, 8.241, 0.553], ["Rh", 1.674, 4.507, 0.569], ["Rh", 0.93, 0.784, 0.568], ["Rh", 8.758, 5.036, 0.94], ["Rh", 9.505, 8.76, 0.941], ["Rh", 8.01, 1.299, 0.956], ["Rh", 6.892, 9.282, 1.325], ["Rh", 6.149, 5.557, 1.326], ["Rh", 5.409, 1.826, 1.33], ["Rh", 3.531, 6.073, 1.692], ["Rh", 4.276, 9.809, 1.695], ["Rh", 2.794, 2.35, 1.697], ["Rh", 10.619, 6.596, 2.097], ["Rh", 11.366, 10.328, 2.097], ["Rh", 9.868, 2.868, 2.101], ["Rh", 8.008, 7.124, 2.448], ["Rh", 8.752, 10.835, 2.455], ["Rh", 7.255, 3.398, 2.462], ["Rh", 5.379, 7.642, 2.849], ["Rh", 4.667, 3.919, 2.854], ["Rh", 3.904, 0.191, 2.856], ["Rh", 2.781, 8.166, 3.219], ["Rh", 2.046, 4.42, 3.229], ["Rh", 1.297, 0.725, 3.229], ["Rh", 9.126, 4.964, 3.592], ["Rh", 9.862, 8.681, 3.598], ["Rh", 8.374, 1.216, 3.615], ["Rh", 5.781, 1.742, 3.974], ["Rh", 6.534, 5.512, 3.979], ["Rh", 7.241, 9.198, 3.986], ["Rh", 4.657, 9.743, 4.333], ["Rh", 3.902, 5.975, 4.359], ["Rh", 3.172, 2.293, 4.364], ["Rh", 1.302, 6.504, 4.735], ["Rh", 0.558, 2.8, 4.789], ["Rh", 2.062, 10.235, 4.792], ["Rh", 9.107, 10.758, 5.094], ["Rh", 7.702, 3.326, 5.115], ["Rh", 8.386, 7.04, 5.129], ["Rh", 5.728, 7.535, 5.496], ["Rh", 4.293, 0.17, 5.498], ["Rh", 5.034, 3.855, 5.559], ["Rh", 3.157, 8.069, 5.836], ["Rh", 1.693, 0.698, 5.894], ["Rh", 2.434, 4.348, 5.899], ["Rh", 10.305, 8.576, 6.239], ["Rh", 8.771, 1.115, 6.253], ["Rh", 9.501, 4.888, 6.357], ["Rh", 7.621, 9.089, 6.643], ["C", 6.653, 3.62, 6.764], ["Rh", 6.907, 5.584, 6.771], ["Rh", 6.219, 1.674, 6.789], ["Rh", 4.921, 9.694, 6.908], ["Rh", 3.561, 2.215, 7.055], ["Rh", 4.292, 5.843, 7.122], ["Rh", 1.67, 6.441, 7.488], ["Rh", 9.57, 10.532, 7.629], ["Rh", 0.674, 2.666, 7.639], ["Rh", 8.831, 7.046, 7.792], ["Rh", 2.699, 10.694, 7.903], ["C", 10.477, 4.65, 8.114], ["C", 6.354, 9.371, 8.205], ["Rh", 4.667, 0.066, 8.237], ["Rh", 7.865, 3.645, 8.364], ["Rh", 3.622, 7.992, 8.389], ["Rh", 2.665, 4.245, 8.656], ["Rh", 6.347, 7.511, 8.748], ["Rh", 10.87, 8.684, 8.841], ["Rh", 8.358, 1.172, 8.904], ["C", 4.03, 2.436, 8.956], ["C", 4.609, 6.42, 9.023], ["Rh", 2.325, 1.385, 9.247], ["Rh", 5.686, 4.84, 9.475], ["Rh", 4.885, 9.973, 9.546], ["Rh", 5.883, 2.049, 9.603], ["Rh", 9.615, 5.313, 9.766], ["C", 7.659, 4.965, 9.881], ["Rh", 8.692, 10.599, 10.025], ["Rh", 8.877, 7.98, 10.151], ["Rh", 9.902, 2.639, 10.327], ["Rh", 2.623, 11.141, 10.478], ["Rh", 3.448, 5.933, 10.595], ["Rh", 3.002, 8.559, 10.75], ["Rh", 3.786, 3.195, 10.803], ["Rh", 4.193, 0.463, 10.986], ["Rh", 6.764, 9.022, 11.142], ["Rh", 7.136, 6.397, 11.214], ["Rh", 7.539, 3.65, 11.31], ["Rh", 7.904, 1.061, 11.484], ["Rh", 10.478, 9.547, 11.604], ["Rh", 10.864, 6.915, 11.671], ["Rh", 1.566, 4.302, 11.807], ["Rh", 1.943, 1.594, 11.978], ["Rh", 4.544, 10.134, 12.154], ["Rh", 4.896, 7.479, 12.253], ["Rh", 5.246, 4.816, 12.329], ["Rh", 5.651, 2.15, 12.444], ["Rh", 8.295, 10.672, 12.635], ["Rh", 8.617, 7.993, 12.77], ["Rh", 9.02, 5.356, 12.839], ["Rh", 9.396, 2.711, 12.952], ["Rh", 0.056, 0.036, 13.129], ["Rh", 2.672, 8.552, 13.305], ["Rh", 3.031, 5.912, 13.342], ["Rh", 3.396, 3.242, 13.476], ["Rh", 3.793, 0.594, 13.623], ["Rh", 6.403, 9.114, 13.79], ["Rh", 6.762, 6.442, 13.883], ["Rh", 7.127, 3.804, 13.96], ["Rh", 7.517, 1.135, 14.128], ["Rh", 10.124, 9.651, 14.286], ["Rh", 10.498, 6.992, 14.377], ["Rh", 1.173, 4.342, 14.478], ["Rh", 1.545, 1.682, 14.633], ["Rh", 4.159, 10.208, 14.779], ["Rh", 4.534, 7.544, 14.907], ["Rh", 4.904, 4.882, 14.968], ["Rh", 5.282, 2.231, 15.109], ["Rh", 7.898, 10.753, 15.295], ["Rh", 8.261, 8.093, 15.418]], "upper_crystal": {"fills_the_heights_above_A": 15.453, "vectors_A": [[9.6897, 0.0, 0.0], [2.2361, 11.1804, 0.0], [0.3727, -2.6585, 0.1267]], "atoms_A": [["Rh", -1.053, 5.433, 15.517]]}}, "notes_on_the_results": {"doubts": ["The host has changed its form, which the added resistance includes. With the guests taken out again, r²SCAN relaxes it to 0.35 eV a repeat above the clean form, where it has 0.426 fΩ m² against the clean form's 0.414.", "Fewer than two of the independent searches ended on a form that r²SCAN puts within 0.03 J/m² of this one, so a lower one may well exist."]}, "run_times": ["search for the boundary's low forms, on the learned potentials NEP89, PET-MAD-XS and PET-MAD, 3 runs: 3,904 to 3,979 s each on 32 vCPUs (AMD EPYC, Intel Xeon).", "anneals by molecular dynamics, and relaxations with a learned potential, and not DFT (246 atoms): 682 s on one shared H100.", "r²SCAN relaxation of a form of the boundary, in our DFT code, 12 runs (246 atoms): 17 to 32 s each on one H200.", "r²SCAN single points of the grains' perfect crystals, in our DFT code, 2 runs (1 atoms): 9 to 11 s each on one H200.", "r²SCAN relaxation of the clean boundary, in our DFT code (234 atoms): 13 s on one H200.", "relaxations of the guest in the perfect crystal's holes, on the learned potential PET-MAD (145 atoms): 53 s on 32 vCPUs (Intel Xeon).", "r²SCAN relaxation of the guest in the perfect crystal, in our DFT code, 3 runs (144 to 145 atoms): 11 to 31 s each on one H200.", "r²SCAN single point of the perfect supercell, in our DFT code, 2 runs (144 atoms): 12 to 71 s each on one H200.", "r²SCAN single point of the guest in the perfect crystal, in our DFT code (145 atoms): 90 s on one H200.", "PBEsol relaxation of the bulk, in our DFT code (1 atoms): 6 s on 16 vCPUs (AMD EPYC).", "PBEsol single point of the guest in the perfect crystal, in our DFT code (145 atoms): 71 s on one H200.", "PBEsol single point of the perfect supercell, in our DFT code (144 atoms): 40 s on one H200.", "RPBE relaxation of the bulk, in our DFT code (1 atoms): 6 s on 16 vCPUs (AMD EPYC).", "RPBE single point of the guest in the perfect crystal, in our DFT code (145 atoms): 49 s on one H200.", "RPBE single point of the perfect supercell, in our DFT code (144 atoms): 49 s on one H200.", "r²SCAN single point of the bicrystal with its guests, in our DFT code (246 atoms): 97 s on one H200.", "PBEsol single point of the bicrystal with its guests, in our DFT code (246 atoms): 49 s on one H200.", "PBEsol single points of the grains' perfect crystals, in our DFT code (1 atoms): 9 s on one H200.", "RPBE single point of the bicrystal with its guests, in our DFT code (246 atoms): 60 s on one H200.", "RPBE single points of the grains' perfect crystals, in our DFT code (1 atoms): 26 s on one H200.", "r²SCAN single point of the bicrystal, in our DFT code (234 atoms): 86 s on one H200.", "PBEsol single point of the bicrystal, in our DFT code (234 atoms): 45 s on one H200.", "RPBE single point of the bicrystal, in our DFT code (234 atoms): 47 s on one H200.", "r²SCAN transmission in our DFT code, 3 runs (352 to 358 atoms): 328 to 348 s each on one H200.", "PBEsol transmission in our DFT code, 2 runs (352 to 358 atoms): 301 to 304 s each on one H200.", "LAK transmission in our DFT code, 2 runs (352 to 358 atoms): 363 to 393 s each on one H200.", "r²SCAN relaxation of the boundary with its guests taken out again, in our DFT code (234 atoms): 21 s on one H200."]}